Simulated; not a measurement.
{"formula": "SrPtBr6", "space_group": "C2/c", "property": "orbital make-up of the electronic states", "method": {"name": "r²SCAN+rVV10, with Löwdin's projections of the states", "program": "our DFT code", "known_error": "In our tests on 61 crystals, our DFT code and VASP agreed within 0.05 eV on a centre and 1 point on a share nine times in ten, but another choice of orbitals often changes a share by 10 to 60% of itself, and typically moves a centre by 0.1 eV, or by 0.3 for an early metal's d and 0.7 for a metal's p."}, "notes": ["Our DFT code projects the states on free atoms' orbitals, made orthogonal by Löwdin's method, and our own script averages over energy, so counts and shares are approximate.", "A shell's centre is the mean energy of the middle 80% of its filled states, over all its element's atoms, and its marks are the means around their 10% and 90% points. Its count includes its share of the bonds, so a formally empty shell has one too.", "Energies are from the valence-band top, and states are counted down to −12 eV, or −17 for Br 4p. A shell may have gaps between its marks, so its centre is a mean and needn't be a level. Weight in a distant band can pull a mark far out, and the centre too.", "The shares of the highest filled and the lowest empty state are means over any states that are degenerate with them. Those within 0.3 eV can differ, since a flatter band nearby can outweigh that state.", "The rest of the states lies in shells that aren't named, such as most elements' outer s, or in no orbital, as between the atoms. Most metals' empty p shells aren't projected on, so their neighbours' counts and shares take in part of that weight.", "The empty d shell of Sr is projected on for the shares, and not for the counts.", "The d shell of Sr is wide enough to take in part of the neighbours' states, so its weight in the filled states can be too high.", "These states are calculated without spin–orbit coupling, which would split Br 4p and Pt 5d.", "The remaining notes are on the crystal's structure and ground state.", "In our tests on compounds of Rh, Ir, Pd, Pt or Au with oxygen or a halogen, the gap in r²SCAN+rVV10 was typically 30 to 50% narrower than HSE06's, which may itself be too wide."], "caution": "The crystal's structure or ground state is in some doubt; see the notes after the results.", "structure": {"cell": {"a": 9.888, "b": 8.863, "c": 10.704, "beta": 87.5}, "sites": [["Sr", "4e", 0, 0.0352, 0.25], ["Pt", "4c", 0.25, 0.25, 0], ["Br", "8f", 0.0168, 0.3182, 0.0751], ["Br", "8f", 0.1867, 0.2772, 0.7792], ["Br", "8f", 0.1855, 0.0203, 0.4985]], "relaxed_in": "r²SCAN+rVV10", "starting_structure": "a calculated one from the Alexandria database"}, "values": {"filled_shells": {"Pt 5d": {"electrons_per_atom": 8.3, "centre_eV": -3.48, "lower_mark_eV": -4.8, "upper_mark_eV": -0.7}, "Br 4p": {"electrons_per_atom": 5.4, "centre_eV": -1.87, "lower_mark_eV": -4.5, "upper_mark_eV": -0.4}}, "shares_within_0.3_eV_of_the_valence_band_top_percent": {"Br 4p": 86, "Pt 5d": 12, "Sr 4d": 1, "the rest": 1}, "shares_within_0.3_eV_of_the_conduction_band_bottom_percent": {"Br 4p": 59, "Pt 5d": 35, "Sr 4d": 1, "the rest": 4}, "shares_of_the_highest_filled_state_percent": {"Br 4p": 89, "Pt 5d": 10, "the rest": 1}, "shares_of_the_lowest_empty_state_percent": {"Br 4p": 57, "Pt 5d": 37, "Sr 4d": 2, "the rest": 5}}, "ground_state": {"method": "r²SCAN+rVV10", "program": "our DFT code", "energy_above_hull_meV_per_atom": 0, "magnetic_order": "none"}, "notes_on_the_results": {"notes": ["The remaining notes are on the crystal's structure and ground state.", "The crystal's relaxation moved far from the starting structure."]}, "run_times": {"this_property": ["Our DFT code, r²SCAN+rVV10 single point with density of states, 2 runs (16 atoms, 48 k-points, 486-point k-mesh for the density of states): 32 to 81 s each on 16 vCPUs.", "Of these, the runs added for the analysis of the shells (methods run: r²SCAN+rVV10) used 22 vCPU-minutes.", "Of these, the runs added for the analysis of the band edges (methods run: r²SCAN+rVV10) used 8.5 vCPU-minutes.", "A calculation may also rest on runs that weren't added for it."]}}